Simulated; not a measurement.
{"material": "amorphous Si₇₉N₂₁ at 2.633 g/cm³", "family": "covalent amorphous films", "design": {"base": "Si", "second": "N", "second_percent": 21, "third": null, "third_percent": 0, "fourth": null, "fourth_percent": 0, "packing": 105}, "nominal_atomic_percent": {"N": 21.0, "Si": 79.0}, "method": "One cell of this glass, which learned potentials quenched from the melt and DFT then relaxed. One cell's values scatter about the glass's. Springs hindered gas molecules from forming while it was hot, and where there is Si they also hinder any O from bonding to C or H. The density is an input. So fast a quench leaves far more dangling bonds than a real film has, and the composition may really crystallise or unmix. VASP then calculated the cells in r²SCAN+rVV10 at one k-point, without spin. A cell counts as relaxed if no force is over 0.15 eV/Å. A learned potential proposes how the ions follow a strain or a field, and directions in which it slides are pinned. That can leave one cell's modulus a fifth too high. The moduli are Voigt's averages, an upper bound. Neighbours are counted within 0.4 Å of the sum of their covalent radii but not across four-membered rings, and their means are over the atoms other than hydrogen. The mean bond length averages each kind of bond's median, and leaves out bonds to hydrogen. The formation energy is from the elements' crystals and molecules, whose runs had their own cutoff and k-meshes, with no correction. The electrons' responses are plain r²SCAN's. The spectrum is of independent electrons on a finer mesh, with the empty bands raised by HSE06's shift. The index is at 633 nm, from ε∞ in a finite field, with that spectrum's dispersion. A defect's absorption can pull a cell's index below √ε∞.", "check_against_measurements": {"summary": "Against measurements on deposited films, at their measured densities, this method's mean error, and its root-mean-square error in a change, were: Young's modulus 15% high and 31% (9 cases, and 4 with no value); index 31% high and 76% (10 cases, and 7 with no value); dielectric constant κ 4% low and 23% (13 cases, and 1 with no value). Over amorphous materials of all sorts, they were 1% high and 2% for 50 bond lengths, and 1% high and 13% for 53 coordination numbers. The index did no better than predicting no change. No formation energy or thermal conductivity was compared.", "properties": {"Young's modulus": {"bar": "missed, with an error in a change of 31%, against a bar of 22% and 143% for predicting no change", "least_change_taken_as_resolved": "37%"}, "dielectric constant κ": {"bar": "missed, with an error in a change of 23%, against a bar of 15% and 40% for predicting no change", "least_change_taken_as_resolved": "27%"}, "mean bond length": {"bar": "missed, with an error in a change of 2.7% among films, against a bar of 2% and 22% for predicting no change", "least_change_taken_as_resolved": "4%"}, "mean coordination number": {"bar": "missed, with an error in a change of 13% (15% among films), against a bar of 10% and 69% for predicting no change", "least_change_taken_as_resolved": "17%"}}, "failed": {"refractive index": "an error in a change of 76%, against a bar of 3.5% and 18% for predicting no change"}}, "atoms_in_the_cell": {"N": 20, "Si": 77}, "density_g_per_cm3": 2.633, "youngs_modulus_gpa": 131.142, "mean_coordination": 3.835, "mean_bond_length_angstrom": 2.148, "formation_energy_ev_per_atom": -0.09, "pressure_gpa": 3.189, "bulk_modulus_gpa": 104.19, "shear_modulus_gpa": 50.821, "hse06_gap_between_levels_at_gamma_ev": 0.312, "failures": ["It gave no response to a field. Its ε∞ was very uneven or far too large, as a level in the gap can make it, and is left out."], "structure_from_the_learned_potential": {"cubic_cell_side_angstrom": 11.549, "positions_angstrom": {"N": [[4.415, 4.829, 2.758], [10.129, 9.109, 1.026], [8.136, 2.336, 10.782], [6.389, 10.416, 8.108], [6.748, 4.427, 4.036], [0.085, 6.965, 0.491], [10.312, 8.119, 9.908], [6.109, 1.606, 8.97], [6.586, 6.13, 6.426], [8.446, 6.865, 8.566], [6.515, 3.078, 1.503], [6.837, 3.39, 6.834], [5.063, 0.859, 6.58], [8.564, 6.933, 0.057], [8.713, 4.439, 1.111], [1.881, 4.846, 1.367], [4.574, 4.435, 5.667], [3.93, 11.335, 8.964], [6.537, 8.375, 10.133], [7.129, 11.108, 10.672]], "Si": [[1.843, 3.63, 0.12], [1.908, 7.101, 5.979], [3.678, 4.167, 4.204], [1.485, 8.041, 0.371], [11.374, 5.241, 3.673], [8.23, 6.251, 6.953], [3.02, 5.685, 8.561], [6.277, 4.576, 5.709], [8.431, 2.734, 7.108], [10.664, 9.718, 7.07], [6.632, 11.009, 0.822], [11.019, 1.612, 9.695], [10.204, 6.787, 8.803], [9.355, 7.62, 5.517], [1.418, 9.718, 10.293], [8.593, 0.236, 2.026], [2.509, 10.344, 3.94], [6.767, 9.007, 2.469], [0.563, 11.538, 6.993], [1.328, 8.865, 2.613], [10.12, 7.743, 0.004], [6.826, 1.25, 10.505], [3.007, 1.018, 9.822], [1.283, 4.367, 9.499], [3.621, 6.934, 0.126], [9.59, 6.726, 3.399], [6.905, 2.9, 3.187], [10.288, 10.8, 0.739], [4.763, 10.213, 3.106], [7.485, 3.636, 0.215], [10.394, 3.371, 4.597], [6.606, 9.687, 6.513], [9.912, 4.453, 6.67], [8.122, 6.042, 1.556], [2.659, 7.344, 3.735], [6.163, 0.187, 5.397], [5.438, 0.967, 3.259], [10.946, 10.948, 10.078], [3.443, 0.95, 5.961], [3.439, 9.621, 9.076], [2.412, 11.314, 0.118], [6.419, 4.872, 10.084], [0.286, 5.517, 1.429], [0.275, 1.632, 5.31], [5.89, 3.236, 8.293], [10.49, 8.744, 2.708], [7.544, 6.929, 10.108], [11.513, 2.284, 0.329], [1.666, 4.963, 5.127], [3.442, 1.916, 3.807], [3.559, 7.795, 7.473], [4.41, 10.302, 0.811], [1.472, 0.835, 3.504], [1.971, 2.803, 6.491], [8.667, 9.97, 3.508], [5.589, 7.579, 6.161], [3.884, 3.995, 7.221], [9.552, 9.487, 9.09], [5.37, 0.267, 8.159], [7.255, 9.844, 9.501], [9.082, 2.786, 9.348], [3.161, 5.782, 2.069], [1.374, 2.131, 8.595], [5.488, 1.784, 0.924], [10.282, 4.205, 0.442], [3.867, 2.76, 11.12], [10.525, 4.668, 9.648], [5.145, 7.689, 3.829], [2.462, 10.393, 6.261], [0.623, 0.412, 1.463], [11.302, 7.49, 6.793], [6.004, 5.608, 2.923], [8.415, 0.841, 5.72], [8.879, 1.877, 3.671], [4.893, 8.629, 10.746], [4.187, 5.03, 10.453], [8.78, 10.036, 5.792]]}}, "structure_relaxed_by_dft": {"cubic_cell_side_angstrom": 11.549, "positions_angstrom": {"N": [[4.451, 4.823, 2.758], [10.151, 9.102, 1.014], [8.169, 2.337, 10.802], [6.382, 10.456, 8.076], [6.78, 4.42, 4.04], [0.103, 6.967, 0.468], [10.288, 8.129, 9.883], [6.143, 1.627, 8.996], [6.61, 6.132, 6.395], [8.463, 6.821, 8.56], [6.543, 3.042, 1.501], [6.897, 3.415, 6.866], [5.041, 0.923, 6.605], [8.549, 6.957, 0.039], [8.718, 4.483, 1.158], [1.907, 4.874, 1.434], [4.605, 4.376, 5.672], [3.934, 11.4, 8.977], [6.508, 8.364, 10.044], [7.125, 11.088, 10.645]], "Si": [[1.84, 3.634, 0.206], [1.953, 7.093, 5.968], [3.69, 4.146, 4.198], [1.497, 8.058, 0.306], [11.355, 5.232, 3.688], [8.245, 6.274, 6.928], [3.092, 5.554, 8.611], [6.311, 4.56, 5.709], [8.488, 2.721, 7.131], [10.591, 9.662, 6.989], [6.602, 10.965, 0.795], [11.078, 1.587, 9.675], [10.22, 6.761, 8.825], [9.431, 7.647, 5.539], [1.399, 9.672, 10.178], [8.601, 0.193, 2.006], [2.477, 10.359, 4.066], [6.76, 8.973, 2.404], [0.307, 0.008, 6.961], [1.354, 8.89, 2.605], [10.124, 7.745, 11.531], [6.865, 1.241, 10.519], [2.996, 1.053, 9.843], [1.292, 4.463, 9.645], [3.653, 6.962, 0.109], [9.591, 6.733, 3.409], [6.906, 2.881, 3.193], [10.3, 10.8, 0.722], [4.659, 10.144, 3.05], [7.528, 3.642, 0.242], [10.373, 3.353, 4.548], [6.521, 9.682, 6.485], [9.919, 4.454, 6.598], [8.102, 6.097, 1.558], [2.666, 7.337, 3.706], [6.146, 0.232, 5.443], [5.449, 0.936, 3.319], [10.959, 10.934, 10.046], [3.416, 1.085, 5.988], [3.312, 9.69, 8.784], [2.355, 11.256, 0.057], [6.45, 4.86, 10.11], [0.315, 5.568, 1.478], [0.257, 1.621, 5.259], [5.935, 3.249, 8.318], [10.514, 8.728, 2.697], [7.527, 6.919, 10.077], [11.488, 2.291, 0.353], [1.665, 4.948, 5.119], [3.465, 1.913, 3.811], [3.584, 7.598, 7.554], [4.347, 10.236, 0.736], [1.5, 0.832, 3.493], [1.838, 2.884, 6.529], [8.657, 9.925, 3.455], [5.561, 7.549, 6.186], [3.909, 3.906, 7.207], [9.53, 9.494, 9.055], [5.37, 0.312, 8.181], [7.246, 9.842, 9.452], [9.139, 2.77, 9.363], [3.215, 5.806, 2.063], [1.411, 2.332, 8.7], [5.543, 1.717, 0.962], [10.303, 4.23, 0.517], [3.856, 2.699, 11.238], [10.522, 4.669, 9.734], [5.136, 7.69, 3.841], [2.354, 10.587, 6.431], [0.624, 0.396, 1.459], [11.349, 7.463, 6.819], [6.022, 5.608, 2.938], [8.409, 0.851, 5.717], [8.882, 1.838, 3.654], [4.814, 8.654, 10.554], [4.225, 4.971, 10.546], [8.671, 10.029, 5.746]]}}, "run_times": ["melt and quenches on learned NEPs in LAMMPS, and an anneal on PET-MAD-S 1.6, 6 runs (97 to 104 atoms): 4,584 to 5,149 s each on 4 vCPUs (AMD EPYC).", "r²SCAN+rVV10 relaxation in VASP, 6 runs (97 to 104 atoms): 535 to 2,366 s each on 16 vCPUs (AMD EPYC).", "r²SCAN response to a field in VASP, 2 runs (97 to 104 atoms): 2,293 to 4,468 s each on 16 vCPUs (AMD EPYC).", "r²SCAN+rVV10 force constants in VASP, 2 runs (97 to 104 atoms): 824 to 880 s each on 16 vCPUs (AMD EPYC).", "r²SCAN+rVV10 elastic constants in VASP, 6 runs (97 to 104 atoms): 823 to 1,789 s each on 16 vCPUs (AMD EPYC).", "HSE06 levels in VASP, 4 runs (97 to 104 atoms): 124 to 643 s each on 16 vCPUs (AMD EPYC).", "r²SCAN optical spectrum in VASP, 4 runs (97 to 104 atoms): 530 to 964 s each on 16 vCPUs (AMD EPYC).", "r²SCAN response to a field in VASP, with no result, 2 runs: 94 to 98 s each on 16 vCPUs (AMD EPYC)."]}